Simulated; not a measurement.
{"formula": "Sc6Ge2SbTe3", "space_group": "C2/m", "property": "plasma frequency and Fermi velocity", "method": {"name": "r²SCAN", "program": "The DFT code and BoltzTraP2 26.3.1", "known_error": "In our tests on 28 metals, its plasma frequencies missed the measured ones by 13% in the median and were mostly too high, most of all in the magnets Fe and FeSn, at 1.7 and 2.6 times the measured."}, "notes": ["BoltzTraP2 interpolated the bands from 1453 irreducible k-points. The sums over the Fermi surface are at 300 K, without spin–orbit coupling. The plasma frequency is Drude's, unscreened. All electrons are taken to have one mean free path λ, which isn't calculated. Correlations that make electrons heavier are left out."], "values": {"plasma_frequency_eV": 2.79, "rms_fermi_velocity_1e5_m_per_s": 5.48, "resistivity_times_mean_free_path_1e-16_ohm_m2": 35.2, "lowest_plasma_frequency_eV": 2.48, "highest_plasma_frequency_eV": 3.04, "resistivity_times_mean_free_path_along_best_axis_1e-16_ohm_m2": 30.5, "resistivity_times_mean_free_path_along_worst_axis_1e-16_ohm_m2": 43.5}, "structure": {"cell": {"a": 17.877, "b": 4.059, "c": 8.222, "beta": 103.9}, "sites": [["Sc", "4i", 0.1679, 0, 0.1125], ["Sc", "4i", 0.1752, 0, 0.5663], ["Sc", "4i", 0.4875, 0, 0.7488], ["Ge", "4i", 0.332, 0, 0.6639], ["Sb", "2a", 0, 0, 0], ["Te", "2c", 0, 0, 0.5], ["Te", "4i", 0.3365, 0, 0.1659]], "relaxed_in": "r²SCAN", "starting_structure": "a calculated one from the Alexandria database"}, "ground_state": {"method": "r²SCAN", "program": "dft", "energy_above_hull_meV_per_atom": 10, "magnetic_order": "none"}, "notes_on_the_results": {"notes": ["The plasma frequency is 3.04 eV along b, 2.83 at 25° from the normal to the ab plane and 2.48 at 3° from [10−1], with a root mean square of 2.79. On their own k-mesh, these sums have 0.24 states per eV and atom at the Fermi level.", "The resistivity times λ is 30.5 × 10⁻¹⁶ Ω m² along b, 34.1 at 22° from the normal to the ab plane and 43.5 along [10−1], with a harmonic mean of 35.2."]}, "run_times": {"this_property": ["r²SCAN single point with band energies, 7 runs (12 atoms, 160 k-points): from 13 s (bands at 85 k-points) to 66 s (bands at 1,453 k-points) on 16 vCPUs (AMD EPYC), summing to 3.7 min.", "BoltzTraP2, band interpolation and Boltzmann transport, 4 runs (12 atoms, 5 bands): from 3 s (205 irreducible k-points) to 9 s (1,453 irreducible k-points) on 4 vCPUs (Intel Xeon), summing to 20 s.", "Together these used 60 vCPU-minutes."]}}